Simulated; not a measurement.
{"material": "amorphous SiO₂/largely crystalline HfO₂ with an oxide layer of 50% Al and 50% Ra", "family": "dipole layers between amorphous silica and largely crystalline hafnia", "design": {"dopant": "Ra", "codopant": "Al", "share": 50}, "added_cations_1e14_per_cm2": {"Al": 3.63, "Ra": 3.63}, "method": "Learned potentials made this structure. NEP89 quenched the two films, and PET-MAD relaxed them, and then, with every mass set to 25 u, melted the middle of the stack at 5000 K, held it at 3200 K for 4.5 ps, cooled it to 1400 K in 9 ps and then to 100 K, and relaxed it. r²SCAN at 500 eV (PAW, Γ point, dipole correction) then relaxed it for up to 12 steps, towards 0.12 eV/Å. Atoms tagged 0 stayed where the potentials put them, and those tagged 2 moved as one body. The undoped stacks' and crystalline oxides' values were calculated beforehand in the DFT code, with the same PAW files. A threshold shift is the vacuum step of a blank, which is the same stack with a layer of HfO₂, less this stack's.", "check_against_measurements": "This method missed its check: for six elements, differences between mean shifts were 0.32 V off, where 0.25 was allowed and predicting no change gives 0.44. That supports a large change's direction, and not its size. The other quantities are unchecked. Measured with Al alone, in other stacks: +40 mV for each 10¹⁴/cm² (Suarez-Segovia et al., IEEE Electron Device Letters), and +0.12 V for 0.56 nm of its oxide (Zheng et al., IEEE Transactions on Electron Devices, 2022). No measured shift was compared for Ra.", "limits": "There is no silicon channel, gate metal or fixed charge, and the layer was put at the interface by hand. The potentials have no explicit long-range electrostatics. PET-MAD's energies favour large dipoles more than r²SCAN's do, so it probably exaggerates differences between layers. The slab's free faces can set its gap. The melt's height is fixed by an assumed volume for each oxide, which the added thickness mostly repeats.", "note": "This is one small glass. Its step scatters from glass to glass by 0.6 to 1.2 V, depending on the layer, so only the mean of many is a prediction. A state's shares are as the DFT code divides it among the atoms, and another division would give other shares.", "zero_of_the_shifts": "The blank only adds HfO₂ to HfO₂, which should shift nothing, yet its vacuum step lies 0.26 ± 0.05 V from that of the stack with no layer, for an unknown cause. So the zero of these shifts is unsure by about that much, and those from the blank were mostly more negative than the measured ones.", "threshold_shift_of_all_cells_V": {"mean": -0.494, "standard_error": 0.077, "cells": 127, "mean_from_the_stack_with_no_layer": -0.227}, "r2SCAN": {"vacuum_step_hafnia_less_silica_eV": -0.657, "slab_gap_eV": 4.174, "highest_filled_state_shares": {"O": 0.94, "Si": 0.0, "Hf": 0.06, "Al": 0.0, "Ra": 0.0}, "lowest_empty_state_shares": {"O": 0.64, "Si": 0.07, "Hf": 0.1, "Al": 0.02, "Ra": 0.17}, "threshold_shift_V": -1.023, "largest_force_left_eV_per_angstrom": 0.069, "dopants": {"Al": {"effective_coordination_number": 4.23, "oxygen_bond_angstrom": 1.8, "share_of_its_oxygens_on_Si": 0.47, "share_of_its_oxygens_on_Hf": 0.53}, "Ra": {"effective_coordination_number": 5.1, "oxygen_bond_angstrom": 2.772, "share_of_its_oxygens_on_Si": 0.59, "share_of_its_oxygens_on_Hf": 0.65}}, "Si_O_Si_bridges": 40, "oxygens_on_one_Si": 17, "O_O_bonds": 0}, "structure_from_the_learned_potentials": {"cell_angstrom": [10.5, 10.5, 30.0], "elements": "O O Si O O Si O Si Si O O O Si O O O O O O O O O O Si O O O O O Si Si O Si Si O O O O Si O O O O Si Si O Si Si Si O O Si Si O Si O O O Si O O O Si O Si O O Si O O O Si O O Hf O O O Hf O Hf O O O O O O Hf O O Hf O O O O O Hf O Hf O Hf O Hf O Hf Hf O Hf Hf Hf O Hf O O Hf O O Hf O Hf O Hf O O O O O O O O Hf Hf O Hf O O O O Hf O Hf O O O O O Al Ra O O Ra O O Al O Ra Al O O Al O Ra", "tags": "101110010000011110111100011001100101111000100010100000101101001000011010121221211211122112111121122211222212222121212122112212211112111222211212111111111111111111", "positions_angstrom": [[6.723, 9.955, 13.204], [4.267, 9.809, 9.073], [9.639, 9.976, 12.05], [3.294, 3.142, 11.785], [8.336, 9.501, 11.234], [1.011, 0.326, 7.026], [6.202, 9.382, 7.153], [5.584, 9.957, 17.214], [4.406, 6.244, 7.495], [1.91, 1.123, 5.924], [3.037, 5.492, 7.885], [6.726, 3.792, 5.465], [10.164, 8.204, 6.913], [1.078, 6.877, 10.424], [6.213, 3.491, 18.361], [2.585, 0.084, 13.504], [8.586, 3.35, 11.792], [7.624, 4.59, 7.883], [4.52, 0.22, 12.06], [3.304, 2.642, 18.717], [9.966, 9.113, 13.372], [0.366, 9.724, 11.046], [8.337, 10.475, 8.143], [10.288, 6.881, 9.455], [7.386, 8.302, 9.192], [1.902, 3.885, 9.62], [6.781, 1.434, 11.288], [5.408, 3.419, 7.747], [9.9, 5.67, 8.449], [6.221, 8.385, 13.184], [6.017, 0.729, 12.521], [10.489, 1.35, 7.731], [3.357, 1.663, 6.451], [3.387, 9.423, 12.557], [8.288, 2.269, 6.812], [6.845, 4.673, 16.044], [6.099, 6.132, 18.278], [0.716, 2.648, 11.544], [7.865, 8.071, 10.691], [9.252, 4.658, 5.961], [2.946, 2.609, 7.732], [0.332, 9.541, 6.3], [2.572, 1.292, 10.217], [2.288, 4.052, 8.06], [7.985, 3.82, 6.493], [8.599, 2.178, 9.447], [7.651, 2.641, 10.656], [4.647, 9.438, 7.532], [2.828, 10.34, 9.592], [0.233, 6.815, 6.278], [1.908, 10.267, 8.25], [6.268, 4.406, 8.736], [8.918, 1.454, 8.05], [4.84, 5.424, 6.129], [5.942, 4.765, 17.386], [10.433, 8.205, 8.527], [4.57, 8.422, 13.121], [6.578, 3.802, 10.203], [7.622, 9.087, 7.807], [9.042, 6.965, 10.562], [4.16, 0.255, 6.679], [5.475, 5.844, 8.703], [9.896, 2.557, 12.458], [4.175, 7.852, 7.285], [10.364, 5.351, 6.917], [8.543, 8.26, 6.754], [1.026, 4.237, 7.059], [2.112, 2.763, 10.743], [6.75, 7.43, 14.336], [4.233, 2.712, 5.535], [6.599, 9.861, 16.005], [5.255, 3.833, 6.15], [8.379, 2.25, 19.272], [6.732, 0.85, 24.474], [0.175, 4.212, 18.124], [6.735, 4.349, 24.484], [1.481, 0.848, 24.475], [2.074, 5.298, 18.616], [2.776, 9.59, 24.106], [2.847, 7.703, 20.046], [9.371, 6.252, 20.242], [9.502, 2.598, 22.715], [5.996, 0.939, 20.716], [2.604, 2.85, 14.579], [6.246, 9.205, 18.485], [9.174, 7.85, 24.527], [6.78, 6.096, 22.523], [6.743, 2.849, 20.233], [0.3, 4.817, 20.694], [6.777, 9.6, 22.517], [6.324, 6.151, 20.299], [0.534, 0.716, 20.89], [5.489, 7.888, 20.94], [7.957, 4.828, 20.325], [6.781, 2.606, 22.521], [10.118, 3.166, 13.911], [3.569, 1.908, 13.282], [1.529, 6.094, 22.523], [2.779, 2.594, 24.109], [6.733, 7.851, 24.476], [9.753, 0.888, 19.252], [1.624, 4.008, 16.683], [8.028, 9.596, 24.101], [4.249, 9.592, 22.715], [0.115, 0.848, 23.001], [8.029, 2.596, 24.105], [9.772, 6.006, 18.308], [8.029, 6.097, 24.108], [2.778, 6.092, 24.11], [0.114, 7.847, 23.002], [3.922, 7.844, 24.533], [2.157, 2.356, 20.513], [3.927, 4.342, 24.535], [0.349, 0.587, 14.998], [5.363, 7.844, 23.005], [3.029, 0.483, 20.143], [4.251, 6.094, 22.722], [0.824, 2.51, 15.451], [1.48, 7.844, 24.478], [0.118, 4.347, 23.005], [1.875, 1.196, 16.825], [1.73, 9.29, 20.378], [9.173, 0.844, 24.526], [9.5, 9.598, 22.71], [8.617, 10.053, 20.052], [3.921, 0.839, 24.528], [1.531, 2.604, 22.522], [7.867, 7.539, 20.163], [5.228, 1.018, 17.587], [0.674, 2.58, 19.195], [6.789, 9.505, 20.387], [5.368, 4.346, 23.009], [1.411, 9.754, 18.436], [3.281, 0.686, 18.113], [5.511, 4.373, 20.906], [4.254, 2.596, 22.722], [1.527, 9.595, 22.519], [9.177, 4.345, 24.529], [5.363, 0.844, 23.003], [0.298, 7.741, 20.844], [2.129, 5.858, 20.568], [1.484, 4.346, 24.483], [2.934, 4.146, 20.915], [9.501, 6.097, 22.719], [2.037, 8.367, 12.992], [9.385, 1.028, 12.447], [3.042, 4.049, 17.733], [8.313, 8.024, 16.675], [1.079, 8.813, 15.779], [4.02, 9.467, 17.086], [2.876, 7.274, 16.784], [9.599, 0.1, 17.4], [4.366, 4.757, 16.898], [0.999, 9.573, 14.167], [9.807, 3.12, 16.74], [6.593, 4.992, 13.535], [0.708, 10.293, 16.722], [6.7, 7.628, 11.757], [5.591, 1.912, 13.596], [1.324, 8.306, 11.357], [2.825, 9.258, 10.908], [7.542, 1.91, 16.272]]}, "structure_after_r2SCAN": {"cell_angstrom": [10.5, 10.5, 30.0], "elements": "O O Si O O Si O Si Si O O O Si O O O O O O O O O O Si O O O O O Si Si O Si Si O O O O Si O O O O Si Si O Si Si Si O O Si Si O Si O O O Si O O O Si O Si O O Si O O O Si O O Hf O O O Hf O Hf O O O O O O Hf O O Hf O O O O O Hf O Hf O Hf O Hf O Hf Hf O Hf Hf Hf O Hf O O Hf O O Hf O Hf O Hf O O O O O O O O Hf Hf O Hf O O O O Hf O Hf O O O O O Al Ra O O Ra O O Al O Ra Al O O Al O Ra", "tags": "101110010000011110111100011001100101111000100010100000101101001000011010121221211211122112111121122211222212222121212122112212211112111222211212111111111111111111", "positions_angstrom": [[6.744, 9.95, 13.167], [4.267, 9.809, 9.073], [9.683, 9.985, 12.034], [3.282, 3.097, 11.814], [8.386, 9.491, 11.22], [1.011, 0.326, 7.026], [6.202, 9.382, 7.153], [5.544, 10.034, 17.324], [4.406, 6.244, 7.495], [1.91, 1.123, 5.924], [3.037, 5.492, 7.885], [6.726, 3.792, 5.465], [10.164, 8.204, 6.913], [1.076, 6.901, 10.426], [6.293, 3.566, 18.521], [2.621, 0.118, 13.546], [8.592, 3.344, 11.782], [7.624, 4.59, 7.883], [4.522, 0.261, 12.076], [3.337, 2.714, 18.816], [10.041, 9.141, 13.354], [0.398, 9.731, 11.011], [8.337, 10.475, 8.143], [10.288, 6.881, 9.455], [7.386, 8.302, 9.192], [1.94, 3.888, 9.624], [6.792, 1.409, 11.256], [5.408, 3.419, 7.747], [9.9, 5.67, 8.449], [6.24, 8.379, 13.192], [6.038, 0.736, 12.522], [10.489, 1.35, 7.731], [3.357, 1.663, 6.451], [3.408, 9.447, 12.586], [8.288, 2.269, 6.812], [6.971, 4.808, 16.248], [6.182, 6.223, 18.43], [0.698, 2.671, 11.507], [7.87, 8.072, 10.698], [9.252, 4.658, 5.961], [2.946, 2.609, 7.732], [0.332, 9.541, 6.3], [2.562, 1.296, 10.192], [2.288, 4.052, 8.06], [7.985, 3.82, 6.493], [8.599, 2.178, 9.447], [7.647, 2.634, 10.657], [4.647, 9.438, 7.532], [2.825, 10.336, 9.606], [0.233, 6.815, 6.278], [1.908, 10.267, 8.25], [6.268, 4.406, 8.736], [8.918, 1.454, 8.05], [4.84, 5.424, 6.129], [6.016, 4.843, 17.546], [10.433, 8.205, 8.527], [4.596, 8.447, 13.111], [6.578, 3.793, 10.192], [7.622, 9.087, 7.807], [9.036, 6.952, 10.544], [4.16, 0.255, 6.679], [5.475, 5.844, 8.703], [9.908, 2.565, 12.459], [4.175, 7.852, 7.285], [10.364, 5.351, 6.917], [8.543, 8.26, 6.754], [1.026, 4.237, 7.059], [2.118, 2.756, 10.756], [6.797, 7.45, 14.342], [4.233, 2.712, 5.535], [6.426, 9.81, 16.035], [5.255, 3.833, 6.15], [8.524, 2.349, 19.377], [6.91, 0.985, 24.617], [0.236, 4.274, 18.185], [6.913, 4.484, 24.627], [1.659, 0.982, 24.617], [2.122, 5.334, 18.739], [2.954, 9.725, 24.248], [2.934, 7.8, 20.145], [9.515, 6.368, 20.373], [9.68, 2.732, 22.858], [6.154, 1.072, 20.866], [2.614, 2.886, 14.594], [6.417, 9.496, 18.594], [9.352, 7.984, 24.669], [6.958, 6.231, 22.665], [6.912, 2.98, 20.366], [0.432, 4.925, 20.891], [6.955, 9.734, 22.66], [6.473, 6.278, 20.439], [0.67, 0.876, 21.041], [5.659, 8.022, 21.074], [8.11, 4.939, 20.469], [6.959, 2.741, 22.663], [10.115, 3.208, 13.901], [3.626, 1.931, 13.347], [1.707, 6.228, 22.665], [2.957, 2.728, 24.251], [6.911, 7.986, 24.618], [9.887, 0.952, 19.361], [1.702, 4.067, 16.752], [8.206, 9.731, 24.243], [4.427, 9.727, 22.858], [0.293, 0.982, 23.143], [8.207, 2.73, 24.247], [9.904, 6.098, 18.449], [8.207, 6.231, 24.25], [2.956, 6.226, 24.252], [0.292, 7.981, 23.144], [4.1, 7.978, 24.675], [2.243, 2.463, 20.62], [4.105, 4.477, 24.677], [0.357, 0.668, 15.024], [5.541, 7.979, 23.147], [3.124, 0.579, 20.257], [4.429, 6.229, 22.864], [0.841, 2.583, 15.497], [1.659, 7.978, 24.62], [0.296, 4.482, 23.148], [1.85, 1.263, 16.881], [1.842, 9.396, 20.51], [9.351, 0.979, 24.668], [9.678, 9.732, 22.852], [8.78, 10.19, 20.285], [4.099, 0.973, 24.67], [1.709, 2.738, 22.664], [8.014, 7.656, 20.191], [5.142, 1.114, 17.538], [0.754, 2.684, 19.29], [6.938, 9.649, 20.515], [5.546, 4.481, 23.151], [1.361, 9.937, 18.611], [3.246, 0.764, 18.201], [5.676, 4.509, 21.052], [4.432, 2.731, 22.864], [1.705, 9.729, 22.661], [9.355, 4.48, 24.671], [5.541, 0.979, 23.145], [0.421, 7.863, 20.992], [2.248, 5.935, 20.686], [1.662, 4.481, 24.626], [3.08, 4.248, 21.024], [9.679, 6.231, 22.861], [2.061, 8.412, 13.013], [9.418, 1.034, 12.423], [3.1, 4.116, 17.834], [8.081, 7.915, 16.897], [1.104, 8.91, 15.856], [4.016, 9.452, 17.458], [2.834, 7.284, 16.932], [9.599, 0.208, 17.498], [4.446, 4.848, 17.065], [1.015, 9.634, 14.235], [9.854, 3.265, 16.752], [7.158, 5.006, 13.707], [0.671, 10.372, 16.777], [6.723, 7.624, 11.759], [5.672, 1.95, 13.582], [1.344, 8.316, 11.39], [2.843, 9.272, 10.92], [7.573, 1.911, 16.496]]}, "run_times": ["melt and quench of 2 cells with the learned potential PET-MAD, 64 runs (162 atoms): 1,942 to 4,843 s each on 4 vCPUs (AMD EPYC, Intel Xeon).", "r²SCAN relaxation, 128 runs (162 atoms): 213 to 3,487 s each on 16 vCPUs (AMD EPYC, Intel Xeon).", "HSE06 single point, 4 runs (162 atoms): 489 to 642 s each on 16 vCPUs (AMD EPYC)."]}